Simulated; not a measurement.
{"formula": "TiFe2Ir", "space_group": "F-43m", "property": "relaxed structure and formation energy", "method": {"name": "r²SCAN", "program": "dft", "known_error": "On magnetic metals in our tests, it missed measured formation enthalpies by 0.08 eV per atom and volumes by 2% on average. Its competing phases and elements may have used any of our builds. Put on one zero, their energies agreed within 0.13 meV per atom in nine of ten, but about one magnetic run in fifty ended in another state."}, "notes": ["A learned potential took the relaxation's first steps, and DFT finished it. No distortion of lower symmetry was looked for, except any that an order of spins or orbitals brings, so the crystal may be unstable against one.", "The values with spin–orbit coupling rest on a further run, with no atom moved and the spins started along c. All the others leave it out.", "The hull is built from a list of measured and predicted phases of these elements, in the same method. Most of those were relaxed by a learned potential and then loosely by DFT, which in a few left the potential's cell as it was.", "In our tests the cohesive energies of 22 transition metals missed by 0.4 eV per atom on average, and a compound carries its elements' errors in proportion.", "The states at the Fermi level are averaged over about 0.1 eV.", "A label such as Fe1 counts that element's sites, in the structure's order.", "The formation energy is relative to ω-Ti (lower in r²SCAN than its usual form), ferromagnetic bcc Fe and fcc Ir.", "Our list of phases has no other structure of this formula, so none was compared.", "r²SCAN puts the magnetic metals Cr, Fe and Co too low in energy beside many of their compounds, so one that has been made can seem unstable, most of all where that element is among its competing phases. In our tests, the formation energies of CoSb, Co₂P, Zr₂Co, HfCo₂, FeGe, FeSi and Cr₃Si lay about 0.1 to 0.2 eV per atom above measured ones, but those of Pt's alloys with Cr or Fe (CrPt₃, FePt, FePt₃ and Fe₃Pt) lay about as far below.", "r²SCAN can give a metal moments that are too large, or that the real one lacks, and can choose the wrong order."], "values": {"formation_energy_eV_per_atom": -0.427, "energy_above_hull_meV_per_atom": 51, "cohesive_energy_eV_per_atom": 5.71, "band_gap_eV": 0.0, "states_at_fermi_level_per_eV_per_atom": 0.34, "unenhanced_sommerfeld_coefficient_mJ_per_K2_per_mol_of_atoms": 0.81, "density_g_per_cm3": 10.91, "volume_Å3_per_atom": 13.39, "magnetic_order": "ferromagnetic", "kind_of_order_is_decided_in_this_method": true, "net_moment_μB_per_formula_unit": 5.0, "formation_energy_with_spin_orbit_eV_per_atom": -0.427, "band_gap_with_spin_orbit_eV": 0.0, "states_at_fermi_level_with_spin_orbit_per_eV_per_atom": 0.37, "dimensions_of_bonding": 3, "is_polar": false, "nearest_neighbours_Å": {"Fe–Fe": 2.59, "Ti–Fe": 2.59, "Ti–Ir": 2.59}, "neighbours": {"Ti": "10 Fe (4 at 2.59 and 6 at 2.99 Å) and 4 Ir at 2.59 Å", "Fe1": "4 Fe at 2.59 Å, 4 Ir at 2.59 Å and 6 Ti at 2.99 Å", "Fe2": "4 Fe at 2.59 Å, 4 Ti at 2.59 Å and 6 Ir at 2.99 Å", "Ir": "4 Ti at 2.59 Å and 10 Fe (4 at 2.59 and 6 at 2.99 Å)"}, "lowest_mixture_of_other_formulas": [{"formula": "TiIr", "space_group": "Cmmm", "share_of_atoms": 0.5, "formation_energy_eV_per_atom": -0.957, "structure_is_from": "OQMD"}, {"formula": "Fe", "share_of_atoms": 0.5}], "energy_above_that_mixture_meV_per_atom": 51}, "structure": {"cell": {"a": 5.983}, "sites": [["Ti", "4a", 0, 0, 0], ["Fe", "4b", 0.5, 0.5, 0.5], ["Fe", "4c", 0.25, 0.25, 0.25], ["Ir", "4d", 0.75, 0.75, 0.75]], "relaxed_in": "r²SCAN", "before_relaxation": {"source": "a calculated one from the Open Quantum Materials Database", "space_group": "F-43m", "cell": {"a": 5.97}, "sites": [["Ti", "4a", 0, 0, 0], ["Fe", "4b", 0.5, 0.5, 0.5], ["Fe", "4c", 0.25, 0.25, 0.25], ["Ir", "4d", 0.75, 0.75, 0.75]]}}, "run_times": {"relaxation_and_ground_state": ["r²SCAN single point, 5 runs (spin-polarised): from 11 s (4 atoms, 6×6×6 k-mesh) to 42 s (8 atoms, 512 k-points, light settings) on 4 vCPUs (AMD EPYC), summing to 95 s.", "r²SCAN relaxation (4 atoms, 9×9×9 k-mesh, spin-polarised, 4 steps): 12 s on 4 vCPUs (AMD EPYC).", "r²SCAN relaxation, 3 runs (spin-polarised): from 10 s (4 atoms, 16×16×16 k-mesh, 4 steps) to 19 s (8 atoms, 392 k-points, 7 steps) on 16 vCPUs (AMD EPYC), summing to 43 s.", "r²SCAN single point, 12 runs: from 5 s (4 atoms, 9×9×9 k-mesh, light settings) to 38 s (16 atoms, 256 k-points, spin-polarised, light settings) on 4 vCPUs (AMD EPYC), summing to 3.2 min.", "r²SCAN single point, 2 runs (16 atoms, 256 k-points, spin-polarised, light settings): 11 to 15 s each on 16 vCPUs (AMD EPYC).", "r²SCAN single point with band energies (4 atoms, 16×16×16 k-mesh, bands at 145 k-points, spin-polarised): 22 s on 4 vCPUs (AMD EPYC).", "r²SCAN single point with density of states (4 atoms, 14×14×14 k-mesh, spin-polarised): 17 s on 4 vCPUs (AMD EPYC).", "r²SCAN+SOC single point with density of states (4 atoms, 14×14×14 k-mesh): 32 s on 16 vCPUs (AMD EPYC).", "Together these used 50 vCPU-minutes."]}}